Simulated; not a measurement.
{"film": "amorphous In–Ga oxide (In:Ga = 2:1)", "defect": "none", "method": "Plane-wave PAW DFT in VASP 6.6.1, with the potentials In_d, Ga_d_GW, Zn, O and H, at 450 eV, in a periodic amorphous cell of about 72 metal atoms, made self-consistent at the one k-point (¼, ¼, ¼). Each run begins with a rough one in PBEsol, which in a charged cell gives a BRMIX warning, as it starts from neutral atoms. Every run is a single point at a structure that r²SCAN relaxed in our DFT code, in a cell that a learned potential had quenched. The O K edge is the absorption of X-rays by one O's 1s electron, in the dipole approximation, as the mean of three polarisations. The cell is made self-consistent, without spin, with a whole 1s electron or half of one taken from that O and from the cell, in the meta-GGA r²SCAN or LAK. With that density held, the empty levels are found at four special k-points. A line's energy is its level, plus the cost in total energy of the whole hole in the same functional, plus one constant for each method, which puts crystalline ZnO's highest peak at 537.6 eV, the median of seven published spectra, which span 1.1 eV. Lines are Gaussians, 1 eV wide at half height, and there are no vibrations or excitations of a second electron. Everything is for 528 to 548 eV. The edge is where the cross-section first reaches 0.25 Mb, the mean energy is weighted by it, and a peak is a maximum that stands out by 3% of the highest. An initial-state shift is the depth of r²SCAN's 1s level with no hole, less the mean in the perfect cell. The O were drawn at random. In, Ga and Zn count as bonded to O within 2.65, 2.35 and 2.5 Å, and to H within 2.45, 2.2 and 2.25, and H to O within 1.3.", "film's_making": "The film is modelled by 8 cubic, periodic and stoichiometric cells of 180 atoms, with no surface and no hydrogen of their own. A learned potential cooled each from a melt, at 10 K/ps from 1,900 to 700 K, at no pressure. r²SCAN relaxed the cells to zero pressure, though a cube keeps a shear stress of about 1 GPa, and aged them: it put a vacancy (neutral, and +2) or a proton at each O, or a hydride beside each metal atom, relaxed, undid that and relaxed again, and kept any form that was over 0.04 eV lower with no O–O or metal–metal bond. A wider search can still find lower ones. A sputtered or ALD film isn't made so, and its structure may differ.", "known_errors": "At three sites in r²SCAN with a whole hole, a 3×3×3 mesh in place of the four k-points changed the cross-section by 1% on average, and moved the edge and peaks by at most 0.1 eV, though a faint peak can come or go. No larger cell was tried, and no second code has repeated a spectrum.", "lab_check": "Six measured peaks of crystalline β-Ga₂O₃, In₂O₃ and Mg(OH)₂ were compared with our nearest ones. On the scale that we had fixed beforehand, from the highest peaks of ZnO and MgO, r²SCAN's with a whole hole were 1.0 eV off on average, or 30% of the peaks' spacing, which misses our bar of 15%. That matched different peaks of MgO, so after seeing the spectra we set the scale here on ZnO alone. On it the miss is 0.5 eV (15%) with a whole hole in either functional, which is no fresh test. Half a hole does as well on the oxides, but gives no separate first peak in the hydroxide. The heights weren't checked, and we found no measured spectrum of a film like these or of a defect.", "series": "O K edges: perfect cells of amorphous In–Ga oxide (In:Ga = 2:1)", "cell": {"name": "cell 5", "atoms": "In48 Ga24 O108", "side_Å": 13.2, "film's_density_g/cm³": 6.44}, "atoms": [{"O": "atom 131", "neighbours_(and_how_many_O_each_metal_has)": "Ga at 1.98 Å (5 O), In at 2.11 Å (6 O), In at 2.16 Å (6 O), In at 2.19 Å (6 O)", "initial-state_shift_in_r²SCAN_eV": 0.07, "cross-section_in_Mb_at_every_0.5_eV_from_528_eV": {"r²SCAN, whole hole": "0.00 0.00 0.00 0.00 0.00 0.01 0.02 0.06 0.15 0.31 0.56 0.91 1.24 1.22 0.98 0.72 0.56 0.49 0.49 0.60 0.77 0.81 0.77 0.72 0.75 0.76 0.71 0.64 0.55 0.47 0.37 0.28 0.22 0.21 0.24 0.26 0.28 0.28 0.29 0.31 0.35"}, "peaks_in_eV_(and_Mb)": {"r²SCAN, whole hole": "534.2 (1.28), 538.4 (0.81), 540.3 (0.77)", "r²SCAN, half a hole": "534.4 (1.20), 538.4 (0.94), 540.5 (0.97)", "LAK, whole hole": "534.2 (1.26), 538.3 (0.76), 540.3 (0.71)"}, "edge_eV": {"r²SCAN, whole hole": 532.33, "r²SCAN, half a hole": 532.23, "LAK, whole hole": 532.33}, "mean_energy_eV": {"r²SCAN, whole hole": 538.51, "r²SCAN, half a hole": 538.78, "LAK, whole hole": 538.52}}, {"O": "atom 142", "neighbours_(and_how_many_O_each_metal_has)": "Ga at 2.07 Å (5 O), In at 2.15 Å (6 O), In at 2.23 Å (5 O), In at 2.30 Å (6 O)", "initial-state_shift_in_r²SCAN_eV": 0.37, "cross-section_in_Mb_at_every_0.5_eV_from_528_eV": {"r²SCAN, whole hole": "0.00 0.00 0.00 0.00 0.00 0.01 0.04 0.12 0.32 0.63 0.96 1.24 1.38 1.17 0.82 0.68 0.69 0.64 0.53 0.46 0.41 0.46 0.57 0.60 0.55 0.50 0.46 0.43 0.42 0.39 0.35 0.35 0.35 0.35 0.36 0.35 0.35 0.35 0.33 0.32 0.33"}, "peaks_in_eV_(and_Mb)": {"r²SCAN, whole hole": "534.0 (1.38), 539.4 (0.60)", "r²SCAN, half a hole": "534.2 (1.45), 539.4 (0.72)", "LAK, whole hole": "533.9 (1.36), 539.4 (0.56)"}, "edge_eV": {"r²SCAN, whole hole": 531.86, "r²SCAN, half a hole": 531.69, "LAK, whole hole": 531.82}, "mean_energy_eV": {"r²SCAN, whole hole": 538.19, "r²SCAN, half a hole": 538.32, "LAK, whole hole": 538.16}}, {"O": "atom 119", "neighbours_(and_how_many_O_each_metal_has)": "Ga at 1.82 Å (4 O), Ga at 1.94 Å (5 O), In at 2.16 Å (6 O)", "initial-state_shift_in_r²SCAN_eV": -0.51, "cross-section_in_Mb_at_every_0.5_eV_from_528_eV": {"r²SCAN, whole hole": "0.00 0.00 0.00 0.00 0.00 0.01 0.04 0.09 0.18 0.33 0.54 0.75 0.89 1.03 0.91 0.70 0.70 0.69 0.70 0.81 0.96 0.97 0.86 0.78 0.69 0.59 0.52 0.45 0.40 0.36 0.34 0.33 0.34 0.35 0.35 0.35 0.38 0.39 0.35 0.32 0.31"}, "peaks_in_eV_(and_Mb)": {"r²SCAN, whole hole": "534.5 (1.03), 538.2 (0.99), 546.3 (0.39)", "r²SCAN, half a hole": "534.7 (0.97), 538.9 (1.10), 545.8 (0.47)", "LAK, whole hole": "534.5 (1.00), 538.2 (0.96), 546.3 (0.39)"}, "edge_eV": {"r²SCAN, whole hole": 532.26, "r²SCAN, half a hole": 532.31, "LAK, whole hole": 532.22}, "mean_energy_eV": {"r²SCAN, whole hole": 538.75, "r²SCAN, half a hole": 539.15, "LAK, whole hole": 538.72}}, {"O": "atom 79", "neighbours_(and_how_many_O_each_metal_has)": "Ga at 2.10 Å (5 O), In at 2.13 Å (6 O), In at 2.15 Å (6 O), In at 2.22 Å (6 O)", "initial-state_shift_in_r²SCAN_eV": -0.21, "cross-section_in_Mb_at_every_0.5_eV_from_528_eV": {"r²SCAN, whole hole": "0.00 0.00 0.00 0.00 0.00 0.02 0.05 0.12 0.27 0.47 0.76 1.12 1.22 0.97 0.62 0.47 0.62 0.76 0.73 0.63 0.63 0.71 0.76 0.76 0.74 0.68 0.58 0.50 0.48 0.44 0.36 0.29 0.26 0.26 0.27 0.29 0.33 0.35 0.34 0.33 0.32"}, "peaks_in_eV_(and_Mb)": {"r²SCAN, whole hole": "533.8 (1.23), 536.6 (0.77), 539.2 (0.77)", "r²SCAN, half a hole": "533.9 (1.31), 536.5 (0.88), 539.6 (0.97), 546.1 (0.39)", "LAK, whole hole": "533.9 (1.20), 536.6 (0.77), 539.3 (0.73)"}, "edge_eV": {"r²SCAN, whole hole": 531.95, "r²SCAN, half a hole": 531.83, "LAK, whole hole": 531.94}, "mean_energy_eV": {"r²SCAN, whole hole": 538.44, "r²SCAN, half a hole": 538.66, "LAK, whole hole": 538.44}}, {"O": "atom 154", "neighbours_(and_how_many_O_each_metal_has)": "Ga at 1.91 Å (6 O), In at 2.06 Å (5 O), In at 2.12 Å (6 O)", "initial-state_shift_in_r²SCAN_eV": -0.53, "cross-section_in_Mb_at_every_0.5_eV_from_528_eV": {"r²SCAN, whole hole": "0.00 0.00 0.00 0.00 0.01 0.04 0.10 0.20 0.35 0.55 0.67 0.68 0.69 0.72 0.80 0.80 0.71 0.70 0.72 0.66 0.63 0.69 0.73 0.75 0.79 0.74 0.62 0.56 0.56 0.46 0.36 0.34 0.33 0.35 0.36 0.36 0.33 0.30 0.29 0.30 0.33"}, "peaks_in_eV_(and_Mb)": {"r²SCAN, whole hole": "535.2 (0.82), 536.8 (0.72), 540.0 (0.79), 544.9 (0.36)", "r²SCAN, half a hole": "533.4 (0.69), 536.5 (0.85), 539.9 (0.96), 541.7 (0.87)", "LAK, whole hole": "535.2 (0.83), 536.8 (0.72), 540.0 (0.73), 544.8 (0.36)"}, "edge_eV": {"r²SCAN, whole hole": 531.69, "r²SCAN, half a hole": 531.55, "LAK, whole hole": 531.71}, "mean_energy_eV": {"r²SCAN, whole hole": 538.66, "r²SCAN, half a hole": 538.93, "LAK, whole hole": 538.65}}, {"O": "atom 74", "neighbours_(and_how_many_O_each_metal_has)": "Ga at 1.88 Å (4 O), In at 2.27 Å (5 O), In at 2.28 Å (6 O), In at 2.30 Å (6 O)", "initial-state_shift_in_r²SCAN_eV": 0.56, "cross-section_in_Mb_at_every_0.5_eV_from_528_eV": {"r²SCAN, whole hole": "0.00 0.00 0.00 0.00 0.00 0.00 0.01 0.06 0.17 0.43 0.82 1.11 1.18 1.05 0.84 0.69 0.66 0.74 0.84 0.86 0.93 0.90 0.73 0.59 0.48 0.43 0.41 0.37 0.32 0.31 0.33 0.33 0.34 0.33 0.30 0.32 0.32 0.28 0.25 0.25 0.24"}, "peaks_in_eV_(and_Mb)": {"r²SCAN, whole hole": "533.9 (1.18), 538.2 (0.94)", "r²SCAN, half a hole": "534.1 (1.10), 538.1 (1.25)", "LAK, whole hole": "533.8 (1.17), 538.2 (0.89)"}, "edge_eV": {"r²SCAN, whole hole": 532.19, "r²SCAN, half a hole": 532.03, "LAK, whole hole": 532.18}, "mean_energy_eV": {"r²SCAN, whole hole": 538.17, "r²SCAN, half a hole": 538.42, "LAK, whole hole": 538.15}}, {"O": "atom 134", "neighbours_(and_how_many_O_each_metal_has)": "In at 2.11 Å (6 O), In at 2.13 Å (5 O), In at 2.23 Å (5 O), In at 2.25 Å (6 O)", "initial-state_shift_in_r²SCAN_eV": 0.12, "cross-section_in_Mb_at_every_0.5_eV_from_528_eV": {"r²SCAN, whole hole": "0.00 0.00 0.00 0.00 0.00 0.02 0.06 0.18 0.41 0.77 1.08 1.10 0.87 0.64 0.52 0.47 0.49 0.57 0.59 0.66 0.71 0.71 0.71 0.73 0.73 0.66 0.57 0.50 0.47 0.40 0.37 0.38 0.39 0.39 0.36 0.34 0.34 0.34 0.31 0.29 0.33"}, "peaks_in_eV_(and_Mb)": {"r²SCAN, whole hole": "533.2 (1.13), 539.7 (0.74)", "r²SCAN, half a hole": "533.4 (1.19), 539.6 (0.92)", "LAK, whole hole": "533.2 (1.08), 539.7 (0.70)"}, "edge_eV": {"r²SCAN, whole hole": 531.69, "r²SCAN, half a hole": 531.53, "LAK, whole hole": 531.64}, "mean_energy_eV": {"r²SCAN, whole hole": 538.5, "r²SCAN, half a hole": 538.66, "LAK, whole hole": 538.51}}, {"O": "atom 146", "neighbours_(and_how_many_O_each_metal_has)": "Ga at 1.85 Å (5 O), Ga at 1.96 Å (5 O), In at 2.08 Å (5 O)", "initial-state_shift_in_r²SCAN_eV": 0.0, "cross-section_in_Mb_at_every_0.5_eV_from_528_eV": {"r²SCAN, whole hole": "0.00 0.00 0.00 0.00 0.00 0.02 0.05 0.12 0.21 0.34 0.52 0.74 0.94 1.17 1.20 0.95 0.80 0.68 0.58 0.51 0.49 0.51 0.50 0.53 0.63 0.66 0.62 0.62 0.62 0.58 0.52 0.47 0.44 0.43 0.43 0.45 0.44 0.40 0.36 0.34 0.33"}, "peaks_in_eV_(and_Mb)": {"r²SCAN, whole hole": "534.8 (1.23), 540.3 (0.66)", "r²SCAN, half a hole": "535.1 (1.40), 540.4 (0.84), 542.3 (0.76), 545.4 (0.57)", "LAK, whole hole": "534.8 (1.18), 540.4 (0.64)"}, "edge_eV": {"r²SCAN, whole hole": 532.16, "r²SCAN, half a hole": 532.07, "LAK, whole hole": 532.17}, "mean_energy_eV": {"r²SCAN, whole hole": 538.94, "r²SCAN, half a hole": 539.25, "LAK, whole hole": 538.95}}], "mean_spectrum_of_those_atoms": {"cross-section_in_Mb_at_every_0.5_eV_from_528_eV": {"r²SCAN, whole hole": "0.00 0.00 0.00 0.00 0.00 0.01 0.05 0.12 0.26 0.48 0.74 0.95 1.05 1.00 0.83 0.69 0.65 0.66 0.65 0.65 0.69 0.72 0.71 0.68 0.67 0.63 0.56 0.51 0.48 0.43 0.38 0.35 0.33 0.33 0.33 0.34 0.35 0.34 0.32 0.31 0.32", "r²SCAN, half a hole": "0.00 0.00 0.00 0.00 0.01 0.04 0.09 0.17 0.29 0.46 0.67 0.88 1.00 1.01 0.94 0.85 0.79 0.76 0.74 0.77 0.83 0.85 0.85 0.85 0.85 0.81 0.72 0.68 0.63 0.55 0.47 0.43 0.41 0.41 0.41 0.42 0.40 0.37 0.36 0.35 0.36", "LAK, whole hole": "0.00 0.00 0.00 0.00 0.00 0.02 0.05 0.12 0.26 0.48 0.73 0.94 1.03 0.97 0.82 0.68 0.64 0.64 0.63 0.62 0.65 0.68 0.67 0.65 0.63 0.60 0.54 0.50 0.47 0.43 0.38 0.35 0.33 0.33 0.33 0.33 0.34 0.33 0.31 0.31 0.31"}, "peaks_in_eV_(and_Mb)": {"r²SCAN, whole hole": "534.0 (1.05), 538.5 (0.72)", "r²SCAN, half a hole": "534.3 (1.02), 539.8 (0.85)", "LAK, whole hole": "534.0 (1.03), 538.5 (0.68)"}, "edge_eV": {"r²SCAN, whole hole": 531.97, "r²SCAN, half a hole": 531.85, "LAK, whole hole": 531.96}, "mean_energy_eV": {"r²SCAN, whole hole": 538.52, "r²SCAN, half a hole": 538.77, "LAK, whole hole": 538.52}}, "run_times": ["r²SCAN ground state, with core levels and field gradients, in VASP (180 atoms): 672 s on 16 vCPUs (AMD EPYC).", "r²SCAN single point with a core hole, and its absorption at that density, in VASP, 8 runs (180 atoms): 1,833 to 5,583 s each on 16 vCPUs (AMD EPYC).", "r²SCAN single point with half a core hole, and its absorption at that density, in VASP, 8 runs (180 atoms): 1,516 to 3,197 s each on 16 vCPUs (AMD EPYC).", "LAK single point with a core hole, and its absorption at that density, in VASP, 8 runs (180 atoms): 1,894 to 3,891 s each on 16 vCPUs (AMD EPYC, Intel Xeon).", "LAK ground state, with core levels and field gradients, in VASP (180 atoms): 1,125 s on 16 vCPUs (AMD EPYC)."]}